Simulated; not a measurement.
{"formula": "IrSF", "space_group": "P3m1", "property": "dielectric response", "method": {"name": "r²SCAN perturbation theory for the field, and r²SCAN+rVV10 finite displacements for the vibrations, at 0 K", "program": "dft", "known_error": "In our tests against measurements, in r²SCAN, electronic permittivities over 5, in transition metals' compounds, were typically 16% too high (12 crystals), and static ones under 20 in those compounds were 13% off (10, mostly measured at room temperature)."}, "notes": ["In our tests on crystals that have gaps under 1.5 eV and no Pb or Bi, the electronic permittivity was up to 40% off.", "The indices and the reflectance, at normal incidence, hold well below the gap and above the vibrations, and the polarisability is by Clausius and Mossotti's relation. A single permittivity is a mean over directions, and the single index and the reflectance follow from the mean electronic permittivity. The principal indices are listed lowest first, and the birefringence is their spread.", "Tensors have x along a and y in the plane of a and b, and a Born tensor is that of the atom at its site's listed position, with a row for each direction of the field.", "The listed frequencies are harmonic, at Γ and transverse, with each degenerate set given once. Stability away from Γ wasn't calculated.", "The static permittivity is for a cell that keeps its shape, so it leaves out any part from a piezoelectric strain.", "The values leave out spin–orbit coupling.", "The remaining notes are on the crystal's structure and ground state.", "In our tests on compounds of Rh, Ir, Pd, Pt or Au with oxygen or a halogen, the gap in r²SCAN+rVV10 was typically 30 to 50% narrower than HSE06's, which may itself be too wide.", "With spin–orbit coupling a gap in r²SCAN+rVV10 is usually too narrow, so it needn't be nearer the real one than the gap without."], "values": {"static_permittivity": 14.2, "electronic_permittivity": 8.62, "ionic_permittivity": 5.54, "refractive_index": 2.94, "principal_refractive_indices": [2.037, 3.294, 3.294], "birefringence": 1.258, "reflectance_below_the_gap": 0.242, "electronic_polarisability_Å3_per_formula_unit": 7.82, "static_permittivity_tensor": [[18.8, 0, 0], [0, 18.8, 0], [0, 0, 4.91]], "electronic_permittivity_tensor": [[10.9, 0, 0], [0, 10.9, 0], [0, 0, 4.15]], "born_charges_e": [{"site": "Ir", "mean": 0.42, "tensor": [[0.33, 0, 0], [0, 0.33, 0], [0, 0, 0.6]]}, {"site": "S", "mean": 1.67, "tensor": [[2.25, 0, 0], [0, 2.25, 0], [0, 0, 0.52]]}, {"site": "F", "mean": -2.09, "tensor": [[-2.58, 0, 0], [0, -2.58, 0], [0, 0, -1.11]]}], "infrared_active_frequencies_cm-1": [249, 326, 404, 473], "permittivity_that_each_adds": [4.93, 0.25, 0.36, 0.0], "other_optical_frequencies_cm-1": [], "highest_polar_longitudinal_frequency_cm-1": 473}, "structure": {"cell": {"a": 3.35, "c": 4.697}, "sites": [["Ir", "1a", 0, 0, 0], ["S", "1b", "1/3", "2/3", 0.241], ["F", "1c", "2/3", "1/3", 0.7481]], "relaxed_in": "r²SCAN+rVV10", "starting_structure": "a calculated one from the Alexandria database"}, "ground_state": {"method": "r²SCAN+rVV10", "program": "dft", "energy_above_hull_meV_per_atom": 23, "magnetic_order": "none"}, "notes_on_the_results": {"notes": ["Of the 5.54 that the ions add to the mean permittivity, 4.93 comes from the vibration at 249 cm⁻¹ (kinetic energy 91% F). The polar vibrations' mean frequency, weighted by what each adds and taken over inverse squares, is 257 cm⁻¹.", "The lowest optical vibration's kinetic energy is 91% F, and the highest one's 83% S and 16% Ir."]}, "run_times": {"this_property": ["r²SCAN+rVV10 finite-difference Γ-point phonons with their ground state (3 atoms, 384 k-points): 17 s on 4 vCPUs (Intel Xeon).", "r²SCAN DFPT permittivity and Born charges with their ground state (3 atoms, 384 k-points, further k-points of its own for the field's response): 13 s on 4 vCPUs (Intel Xeon).", "Together these used 2.0 vCPU-minutes."]}}